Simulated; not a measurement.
{"molecule": "GaCl(NH2)", "what": "The cross section and rate for the ionisation of amidochlorogallium by electrons, with its polarisability, in the gas", "formula": "H2ClGaN", "ligands": {"NH2": "amido"}, "about": "Each species is calculated as one molecule in vacuum, in its lowest form found. Molecules are chosen to fill series, and some have never been made.", "series": ["The ions of MCl(NH2), in the gas", "The ions of Ga(NH2)X, in the gas", "The ions of GaClX, in the gas", "The ions of GaClₙ(NH2), in the gas", "The ions of GaCl₂₋ₙ(NH2)ₙ, in the gas", "The ions of GaCl(NH2)ₙ, in the gas"], "method": {"structure": "The lowest form found of the neutral, a doublet, from starts that the learned potential OrbMol-v2 proposed. It was relaxed in ωB97X-D3(BJ), in PySCF.", "cross_section": "The binary-encounter-Bethe (BEB) model of Kim and Rudd (Phys. Rev. A 50, 3954), a formula with no fitted constant, on the binding and kinetic energies of Hartree–Fock orbitals from PySCF 2.15.1. Those are in def2-TZVP. The level with the largest share (98%) of the orbital that ωB97X-D3(BJ)'s ion lacks is moved to ωB97M-V's vertical ionisation energy, as is any that lies above that, and the others keep Hartree–Fock's energies, which are often too deep. The rates depend strongly on those levels, so they're rougher than the peak. It's the total over all the ions that a collision gives, but leaves out excitation followed by autoionisation. Orbitals of like energies are listed together. Atoms beyond Ne have that basis uncontracted, and SBKJC core potentials, after Huo and Kim (Chem. Phys. Lett. 319, 576). Ionisation from those cores is left out.", "on_G₀W₀'s_levels": "The same sum, on ωB97X-D3(BJ)'s orbitals in that basis, with their binding energies from PySCF's G₀W₀ (density-fitted, by analytic continuation), and with no level moved. Each estimates a band of the photoelectron spectrum, without spin–orbit coupling, though beyond about 20 eV a real band often breaks up into satellites. Levels that DFT puts deeper than 40 eV only keep DFT's energies, and are marked so. A level's make-up is Löwdin's, in the free atoms' orbitals. Each spin has levels of its own, which only roughly stand for the ion's multiplets.", "dipole_and_polarisability": "ωB97M-V without its VV10 term, in PySCF, with all electrons in x2c-TZVPPall and diffuse functions. The polarisability is the electronic part alone, from the dipole in small static fields."}, "checks_against_measurements": ["On 13 measured peak cross sections of main-group molecules (etchants, CO2 and halides of Si, Ga, Ge and Sn), BEB on Hartree–Fock's levels is off by a mean of 1.54 Å² (20.6%), and it misses the limits that were set beforehand (20% in values, 50% in their differences, and 85% of those with the right sign). Its mean signed error is -9.8%, and its largest is 3.71 Å². Its differences between related molecules are 38% off, and 10 of the 11 that are clearly not zero have the right sign. On those 13, BEB on G₀W₀'s levels is off by 22.7%, and misses the limits too. On 7 more (alcohols, oxides of nitrogen and C2H2), which are too few to judge, the two are off by 12.5% and 20.6%, or 16.1% and 19.5% with a rough value for SiMe4.", "The rates, and the cross sections away from the peak, aren't checked.", "On 240 measured photoelectron bands up to 20 eV, of 50 small closed-shell molecules with no metal (matched in order), G₀W₀ is off by a mean of 0.24 eV (1.6%) and at most 1.0 eV, which passes the limit of 3% that was set beforehand. On 58 measured first bands of closed shells, many with heavy atoms, G₀W₀ is off by a mean of 0.15 eV (1.3%) and at most 0.5 eV, which passes the limit of 3% that was set beforehand. Radicals' aren't checked.", "On 16 measured polarisabilities (of hydrides, halides, three metallocenes and OsO4), ωB97M-V is off by a mean of 0.31 Å³ (3.6%), which passes the limit of 6% that was set beforehand, as do its trends. It had no case like this one, so this counts as unchecked."], "vertical_ionisation_energy_eV": {"ωB97M-V": 8.74, "PBE0-D3(BJ)": 8.76, "r²SCAN-D4": 8.83, "B2GP-PLYP-D3(BJ)": 8.71, "CCSD(T)": 8.72}, "Hartree–Fock_orbitals_[binding_eV,kinetic_eV,electrons]": [[9.2, 26.2, 1, "moved to the ionisation energy"], [11.1, 39.8, 2], [12.3, 23.9, 3], [12.4, 23.5, 1], [13.2, 32.9, 1], [14.0, 32.9, 1], [16.0, 34.1, 1], [17.0, 33.0, 1], [17.8, 36.1, 2], [28.6, 32.2, 2], [30.1, 87.7, 2], [32.7, 348.3, 8], [33.0, 309.0, 2], [123.9, 166.7, 6], [179.8, 88.6, 2], [423.0, 601.9, 2]], "BEB_cross_section_Å²": {"10 eV": 0.131, "12 eV": 0.414, "15 eV": 1.54, "20 eV": 3.51, "30 eV": 6.09, "50 eV": 8.18, "70 eV": 8.61, "100 eV": 8.37, "200 eV": 6.74, "500 eV": 4.12, "1000 eV": 2.58}, "its_peak": {"eV": 73, "Å²": 8.62}, "BEB_rate_coefficient_for_Maxwellian_electrons_m³_per_s": {"kT = 2 eV": {"value": 2.7e-16, "with_the_methods'_highest_and_lowest_ionisation_energies": [2.6e-16, 2.8e-16]}, "kT = 3 eV": {"value": 2.1e-15, "with_the_methods'_highest_and_lowest_ionisation_energies": [2e-15, 2.1e-15]}, "kT = 5 eV": {"value": 1.3e-14, "with_the_methods'_highest_and_lowest_ionisation_energies": [1.3e-14, 1.3e-14]}, "kT = 10 eV": {"value": 6.3e-14, "with_the_methods'_highest_and_lowest_ionisation_energies": [6.2e-14, 6.3e-14]}}, "on_G₀W₀'s_levels": {"G₀W₀_levels_[binding_eV,kinetic_eV,electrons,make-up]": [[8.8, 29.9, 1, "37% Ga 4s, 29% Ga 4p"], [10.3, 41.6, 2, "83% N 2p"], [11.6, 24.8, 3, "91% Cl 3p"], [11.8, 24.0, 1, "86% Cl 3p"], [12.6, 36.2, 1, "59% Cl 3p, 22% N 2p"], [13.1, 36.7, 1, "57% Cl 3p, 24% N 2p"], [15.2, 34.6, 1, "45% N 2p, 27% Ga 4s"], [15.8, 33.7, 1, "42% N 2p, 32% Ga 4s"], [16.8, 37.7, 2, "64% N 2p, 31% H 1s"], [24.5, 128.4, 2, "55% Cl 3s, 30% Ga 3d"], [26.0, 247.8, 2, "64% Ga 3d"], [26.8, 246.2, 2, "70% Ga 3d, 24% Cl 3s"], [26.9, 352.6, 6, "99% Ga 3d"], [27.4, 147.7, 2, "42% N 2s, 35% Ga 3d"], [105.8, 165.6, 6, "100% Ga 3p", "DFT's"], [156.6, 87.9, 2, "100% Ga 3s", "DFT's"], [391.9, 601.4, 2, "100% N 1s", "DFT's"]], "BEB_cross_section_Å²": {"10 eV": 0.115, "12 eV": 0.56, "15 eV": 1.89, "20 eV": 4.05, "30 eV": 6.79, "50 eV": 8.94, "70 eV": 9.35, "100 eV": 9.08, "200 eV": 7.36, "500 eV": 4.55, "1000 eV": 2.86}, "its_peak": {"eV": 72, "Å²": 9.35}, "BEB_rate_coefficient_for_Maxwellian_electrons_m³_per_s": {"kT = 2 eV": 3.3e-16, "kT = 3 eV": 2.5e-15, "kT = 5 eV": 1.5e-14, "kT = 10 eV": 7.1e-14}, "agreement": "Its first level, at 8.79 eV, is within 1% of ωB97M-V's vertical ionisation energy. Its peak is 9% above that on Hartree–Fock's levels, and its rate at kT = 3 eV is 20% above theirs."}, "in_ωB97M-V": {"dipole_moment_D": 2.6, "mean_polarisability_Å³": 8.48}, "atoms_in_ωB97X-D3(BJ)_Å": "Ga 0.000 0.000 0.000; Cl -0.887 -1.209 -1.564; N -1.191 0.804 1.126; H -2.146 0.482 1.165; H -0.906 1.259 1.978", "run_times": ["ωB97X-D3(BJ) relaxations of a neutral species, with its vibrations, and its single points in four functionals and with spin–orbit coupling, and its ions at that structure, its Hartree–Fock orbitals and its dipole in small fields, in PySCF (5 atoms): 268 s on 4 vCPUs (AMD EPYC).", "ωB97X-D3(BJ) single points of a neutral and its cation, with the neutral's Hartree–Fock orbitals and G0W0 levels, in PySCF (5 atoms): 52 s on 4 vCPUs (AMD EPYC)."]}